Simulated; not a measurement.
{"formula": "Yb3Rh3Ga8", "space_group": "Immm", "property": "plasma frequency and Fermi velocity", "method": {"name": "r²SCAN", "program": "The DFT code and BoltzTraP2 26.3.1", "known_error": "In our tests on 28 metals, its plasma frequencies missed the measured ones by 13% in the median and were mostly too high, most of all in the magnets Fe and FeSn, at 1.7 and 2.6 times the measured."}, "notes": ["BoltzTraP2 interpolated the bands from 1031 irreducible k-points. The sums over the Fermi surface are at 300 K, without spin–orbit coupling. The plasma frequency is Drude's, unscreened. All electrons are taken to have one mean free path λ, which isn't calculated. Correlations that make electrons heavier are left out.", "The remaining notes are on the crystal's structure and ground state.", "r²SCAN binds trivalent Yb too weakly, by about 0.6 eV for each Yb atom beyond its usual error, and divalent YbCl₂ by 0.4, in our tests against measurement. It also puts Yb's filled 4f levels too high, which narrows the gap of a compound of divalent Yb or closes it."], "caution": "The crystal's structure or ground state is in some doubt; see the notes after the results.", "structure": {"cell": {"a": 4.157, "b": 9.621, "c": 12.444}, "sites": [["Yb", "2a", 0, 0, 0], ["Yb", "4i", 0, 0, 0.3263], ["Rh", "2d", 0.5, 0, 0.5], ["Rh", "4h", 0, 0.2254, 0.5], ["Ga", "8l", 0, 0.2851, 0.1208], ["Ga", "8l", 0, 0.3656, 0.3289]], "relaxed_in": "r²SCAN", "starting_structure": "a calculated one from the Materials Project"}, "values": {"plasma_frequency_eV": 2.94, "rms_fermi_velocity_1e5_m_per_s": 3.01, "resistivity_times_mean_free_path_1e-16_ohm_m2": 18.6, "lowest_plasma_frequency_eV": 2.32, "highest_plasma_frequency_eV": 3.51, "resistivity_times_mean_free_path_along_best_axis_1e-16_ohm_m2": 13.2, "resistivity_times_mean_free_path_along_worst_axis_1e-16_ohm_m2": 28.3}, "ground_state": {"method": "r²SCAN", "program": "dft", "energy_above_hull_meV_per_atom": 42, "magnetic_order": "none", "kind_of_order_is_decided_in_this_method": false}, "notes_on_the_results": {"notes": ["The plasma frequency is 3.51 eV along a, 2.88 along b and 2.32 along c, with a root mean square of 2.94. On their own k-mesh, these sums have 0.65 states per eV and atom at the Fermi level.", "The resistivity times λ is 13.2 × 10⁻¹⁶ Ω m² along a, 19.8 along b and 28.3 along c, with a harmonic mean of 18.6.", "The remaining notes are on the crystal's structure and ground state.", "The magnetic order is undecided, since the lowest states are too close to rank with confidence.", "Spin–orbit coupling takes the ground state's density of states at the Fermi level from 0.71 to 1.43 per eV per atom. So large a change may come from a sharp peak, and is then unreliable."]}, "run_times": {"this_property": ["r²SCAN single point with band energies, 8 runs (14 atoms, 192 k-points): from 14 s (bands at 60 k-points) to 37 s (bands at 320 k-points) on 16 vCPUs (AMD EPYC), summing to 3.8 min.", "BoltzTraP2, band interpolation and Boltzmann transport, 4 runs (14 atoms): from 6 s (26 bands, 60 irreducible k-points) to 12 s (27 bands, 1,031 irreducible k-points) on 4 vCPUs (Intel Xeon), summing to 32 s.", "Together these used 62 vCPU-minutes."]}}